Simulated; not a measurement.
{"formula": "CaHfS3", "space_group": "Pnma", "property": "surface energy and band edges", "of": {"face": "(0 0 1)", "termination": "2 S, with S at 0.41 Å beneath it as cut"}, "method": {"name": "r²SCAN on a slab, with HSE06 for the band edges that are marked so", "program": "dft", "known_error": "In our tests on ten faces, ionisation energies were on average 0.4 eV off in HSE06 and 0.8 in r²SCAN, and up to 1.1 and 1.7 too low (MgO), and seven faces' affinities 0.3 and 0.4 eV off on average, and up to 0.9 and 1.2; the surface energy is untested."}, "notes": ["The cut breaks 9.0 Ca–S (2.81 to 3.00 Å) and 6.0 Hf–S (2.53 Å) bonds per nm², for the two new faces together.", "The slab is bare and stoichiometric. A learned potential (PET-OMat) chose its cut and starting positions, from which r²SCAN relaxed it, with its middle held. A reconstruction may have been missed.", "The values leave out spin–orbit coupling.", "The remaining notes are on the crystal's structure and ground state.", "The gap in r²SCAN is typically 20 to 30% too narrow, by our tests."], "structure": {"cell": {"a": 6.999, "b": 9.562, "c": 6.533}, "sites": [["Ca", "4c", 0.0908, 0.25, 0.4681], ["Hf", "4a", 0, 0, 0], ["S", "4c", 0.4672, 0.25, 0.622], ["S", "8d", 0.1911, 0.5616, 0.6841]], "relaxed_in": "r²SCAN", "starting_structure": "a calculated one from the Materials Project", "slab": {"atoms": 60, "thickness_A": 19.6, "surface_cell": {"a": 7.0, "b": 9.56, "gamma": 90.0}}}, "values": {"surface_energy_J_per_m2": 0.74, "ionisation_energy_eV": 6.13, "electron_affinity_eV": 4.3, "ionisation_energy_hse06_eV": 6.46, "electron_affinity_hse06_eV": 4.13, "gap_at_face_eV": 1.83, "tensile_surface_stress_averaged_over_directions_N_per_m": 0.8, "outer_atoms_move_out_from_slab_middle_A": {"S": -0.03}}, "ground_state": {"method": "r²SCAN", "program": "dft", "energy_above_hull_meV_per_atom": 30, "magnetic_order": "none"}, "run_times": {"this_property": ["The learned potential PET-OMat, first guess at the structure, which DFT may not use (20 atoms): 6 s on 4 vCPUs (AMD EPYC).", "The learned potential PET-OMat, screening and relaxations of candidate slabs, 3 runs (at most 128 atoms): from 40 s (1 face) to 6.0 min (14 faces) on 16 vCPUs, summing to 7.9 min.", "r²SCAN single point, 7 runs (cell with vacuum): from 21 s (40 atoms, 12 k-points) to 41 s (60 atoms, 12 k-points) on 16 vCPUs (AMD EPYC), summing to 3.6 min.", "r²SCAN single point, 6 runs: from 13 s (20 atoms, 36 k-points) to 39 s (40 atoms, 4 k-points, cell with vacuum) on 4 vCPUs (AMD EPYC), summing to 2.6 min.", "r²SCAN relaxation in a fixed cell, 6 runs (cell with vacuum): from 15 s (40 atoms, 6 k-points, 4 steps) to 39 s (60 atoms, 6 k-points, 7 steps) on 16 vCPUs (AMD EPYC), summing to 2.9 min.", "r²SCAN single point with band energies, 3 runs (60 atoms, cell with vacuum): from 80 s (9 k-points, bands at 14 k-points) to 1.9 min (12 k-points, bands at 16 k-points) on 16 vCPUs (AMD EPYC), summing to 5.0 min.", "r²SCAN single point with band energies, 2 runs (20 atoms, 24 k-points, bands at 1 k-point): 16 to 17 s each on 4 vCPUs (AMD EPYC).", "HSE06 single point with band energies (20 atoms, 24 k-points, bands at 4 k-points): 38 s on 16 vCPUs (AMD EPYC).", "HSE06 single point, 3 runs (40 atoms, 4 k-points, cell with vacuum): 50 to 76 s each on 16 vCPUs (AMD EPYC), summing to 3.2 min.", "Together these used 6.4 vCPU-hours.", "These runs were for 3 cuts of its faces together."]}}